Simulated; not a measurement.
{"formula": "Pd2CrSe2", "space_group": "Ibam", "property": "plasma frequency and Fermi velocity", "method": {"name": "r²SCAN", "program": "The DFT code and BoltzTraP2 26.3.1", "known_error": "In our tests on 28 metals, its plasma frequencies missed the measured ones by 13% in the median and were mostly too high, most of all in the magnets Fe and FeSn, at 1.7 and 2.6 times the measured."}, "notes": ["BoltzTraP2 interpolated the bands from 4291 irreducible k-points. The sums over the Fermi surface are at 300 K, without spin–orbit coupling. The plasma frequency is Drude's, unscreened. All electrons are taken to have one mean free path λ, which isn't calculated. Correlations that make electrons heavier are left out.", "These are the figures of the magnetic order that is given, and can change much with that order.", "The remaining notes are on the crystal's structure and ground state.", "r²SCAN can give a metal moments that are too large, or that the real one lacks, and can choose the wrong order."], "structure": {"cell": {"a": 6.003, "b": 10.73, "c": 5.29}, "sites": [["Pd", "8j", 0.1236, 0.3928, 0], ["Cr", "4a", 0, 0, 0.25], ["Se", "8j", 0.2144, 0.1497, 0]], "relaxed_in": "r²SCAN", "starting_structure": "a calculated one from the Alexandria database"}, "values": {"plasma_frequency_eV": 1.52, "rms_fermi_velocity_1e5_m_per_s": 2.33, "resistivity_times_mean_free_path_1e-16_ohm_m2": 54.1, "lowest_plasma_frequency_eV": 1.41, "highest_plasma_frequency_eV": 1.59, "resistivity_times_mean_free_path_along_best_axis_1e-16_ohm_m2": 48.8, "resistivity_times_mean_free_path_along_worst_axis_1e-16_ohm_m2": 62.1}, "ground_state": {"method": "r²SCAN", "program": "dft", "energy_above_hull_meV_per_atom": 196, "magnetic_order": "antiferromagnetic"}, "notes_on_the_results": {"notes": ["The plasma frequency is 1.59 eV along a, 1.55 along b and 1.41 along c, with a root mean square of 1.52. On their own k-mesh, these sums have 0.28 states per eV and atom at the Fermi level.", "The resistivity times λ is 48.8 × 10⁻¹⁶ Ω m² along a, 53.0 along b and 62.1 along c, with a harmonic mean of 54.1."]}, "run_times": {"this_property": ["r²SCAN single point with band energies, 17 runs (10 atoms, 576 k-points, spin-polarised): from 31 s (bands at 77 k-points) to 2.5 min (bands at 613 k-points) on 16 vCPUs, summing to 23 min.", "BoltzTraP2, band interpolation and Boltzmann transport, 4 runs (10 atoms): from 4 s (10 bands, 77 irreducible k-points) to 15 s (12 bands, 1,352 irreducible k-points) on 4 vCPUs (AMD EPYC), summing to 30 s.", "BoltzTraP2, band interpolation and Boltzmann transport (10 atoms, 12 bands, 4,291 irreducible k-points): 65 s on 32 vCPUs (AMD EPYC).", "Together these used 6.7 vCPU-hours."]}}